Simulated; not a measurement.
{"material": "amorphous Hf₀.₉Y₀.₁O₁.₉₅ on Ge", "family": "amorphous insulators on silicon, germanium and other cubic channels", "design": {"channel": "Ge", "host": "Hf", "guest": "Y", "share": 0.1, "nitrogen": 0}, "what": "one periodic stack of amorphous Hf₀.₉Y₀.₁O₁.₉₅ and Ge(001), with two interfaces", "formula": "Hf37Y4Ge88O96", "method": "A stack is periodic, with two abrupt interfaces on Ge(001), and has no native oxide, interlayer, hydrogen or fixed charge. The insulator has just enough extra anions to take the electrons of the faces' cut bonds. The insulator was melted and quenched between the faces by the learned potential PET-MAD, with every mass set to 25 u, under restraints that keep the channel whole, its back bonds free of anions, the anions apart and the film unpolarised. Then r²SCAN relaxed it for up to about eight steps at one k-point, with the channel's inner planes held, and lined up the two sides by the potentials at their atoms. The insulator's edges are medians over 6 cells of the glass alone, which PET-MAD quenched and r²SCAN relaxed. They are from PBE0 with 1/ε∞ of exact exchange, in one snapshot of PET-MAD's zero-point and 300 K vibrations. The channel's edges are HSE06's at r²SCAN's lattice, with the valence edge raised as spin–orbit coupling raises r²SCAN's. The code is our DFT code, but for the channel's lattice and spin–orbit shift and the glass's ε∞, which are VASP's.", "check_against_measurements": {"summary": "This method failed its check, against internal photoemission from one group on 12 channels and photoemission from seven groups on silicon. Between channels, a change in the insulator's conduction edge over the channel's valence edge was 0.68 eV off (root mean square), where 0.5 was allowed and predicting no change gives 0.70. A change of insulator was 0.69 eV off for electrons, against 0.64, and 0.87 for holes, against 0.92. Without silica, both were about twice as far off as predicting no change. Against internal photoemission, the conduction edges of insulators other than silica lay 0.5 eV too low on silicon, on average, and 0.5 eV too high on germanium. Barriers for holes were 0.7 eV too high on average, and Al₂O₃'s and HfO₂'s on silicon 0.9 to 2.3 eV too high. Nine of the alloy channels weren't compared, SiGe among them. The channel's gap, which the barrier for electrons subtracts, is unchecked, as are the density, the permittivity and the bonds.", "properties": {}}, "caveats": ["The potential feels no long-range field, and it sets where the ions near the interface end up, and so the interface's dipole. Melting eight pairs again in r²SCAN moved their mean barriers by up to 0.7 eV, and the standard errors leave that out.", "A stack has a gap if r²SCAN gives it over 0.3 eV at its one k-point. The others are averaged in, and the mean is unsound if they are the majority.", "By our own rule, a cell is partly crystallised if its cations' strongest Bragg peak is over half a perfect crystal's. Glassy ones have 0.15 to 0.4 of it, and some lie between.", "The hybrid's gaps of these glasses can miss those of real films by about 2 eV either way. Silica's is 9.9 eV against a measured 8.9 (Afanas'ev and Stesmans, 2000)."], "against_photoemission": "This very pair wasn't compared. In the check's HfO₂ on Ge, the insulator's conduction edge over the channel's valence edge is 0.52 eV above one group's measured value, and the barrier for holes is within 0.1 eV of what follows from that group's gap of the insulator. This design may miss by another amount.", "this_stack": {"electron_barrier_ev": 2.872, "hole_barrier_ev": 2.679, "r2scan_gap_at_one_k_point_ev": 0.433}, "mean_of_all_stacks": {"electron_barrier_ev": 2.631, "hole_barrier_ev": 2.916, "percent_with_a_gap": 80.0}, "partly_crystallised": false, "strongest_bragg_peak_of_the_cations": 0.248, "mean_atom_of_the_channel_faces": {"bonds_to_insulator_anions": 2.062, "bonds_to_insulator_cations": 0.0, "bonds_along_the_face": 0.0, "share_with_under_four_bonds": 0.062}, "largest_force_left_ev_angstrom": 0.071, "quench_ps": 14.1, "structure_from_learned_potential": {"lattice_angstrom": [[11.361, 0.0, 0.0], [0.0, 11.361, 0.0], [0.0, 0.0, 30.352]], "sites_fractional": [["Ge", 0.0005, 0.0119, 0.4596], ["Ge", 0.2105, 0.2192, 0.4697], ["Ge", 0.0724, 0.5448, 0.4906], ["Ge", 0.2665, 0.7531, 0.4565], ["Ge", 0.4482, 0.9748, 0.4748], ["Ge", 0.7093, 0.2177, 0.4851], ["Ge", 0.5193, 0.5121, 0.4624], ["Ge", 0.7278, 0.7169, 0.4694], ["Ge", 0.1208, 0.3867, 0.427], ["Ge", 0.3632, 0.1211, 0.4222], ["Ge", 0.1174, 0.8702, 0.4172], ["Ge", 0.3909, 0.6267, 0.413], ["Ge", 0.6357, 0.3606, 0.4245], ["Ge", 0.8596, 0.1437, 0.4245], ["Ge", 0.6189, 0.8781, 0.428], ["Ge", 0.8849, 0.6066, 0.427], ["Ge", 0.9972, 0.2564, 0.377], ["Ge", 0.2461, 0.9964, 0.3734], ["Ge", 0.9904, 0.7413, 0.375], ["Ge", 0.2506, 0.4993, 0.3753], ["Ge", 0.4979, 0.2487, 0.3771], ["Ge", 0.7483, 0.003, 0.3781], ["Ge", 0.5098, 0.7608, 0.3725], ["Ge", 0.7505, 0.4967, 0.3763], ["Ge", 0.125, 0.125, 0.3275], ["Ge", 0.375, 0.375, 0.3275], ["Ge", 0.125, 0.625, 0.3275], ["Ge", 0.375, 0.875, 0.3275], ["Ge", 0.625, 0.125, 0.3275], ["Ge", 0.875, 0.375, 0.3275], ["Ge", 0.625, 0.625, 0.3275], ["Ge", 0.875, 0.875, 0.3275], ["Ge", 0.0, 0.0, 0.2807], ["Ge", 0.25, 0.25, 0.2807], ["Ge", 0.0, 0.5, 0.2807], ["Ge", 0.25, 0.75, 0.2807], ["Ge", 0.5, 0.0, 0.2807], ["Ge", 0.75, 0.25, 0.2807], ["Ge", 0.5, 0.5, 0.2807], ["Ge", 0.75, 0.75, 0.2807], ["Ge", 0.125, 0.375, 0.2339], ["Ge", 0.375, 0.125, 0.2339], ["Ge", 0.125, 0.875, 0.2339], ["Ge", 0.375, 0.625, 0.2339], ["Ge", 0.625, 0.375, 0.2339], ["Ge", 0.875, 0.125, 0.2339], ["Ge", 0.625, 0.875, 0.2339], ["Ge", 0.875, 0.625, 0.2339], ["Ge", 0.0, 0.25, 0.1872], ["Ge", 0.25, 0.0, 0.1872], ["Ge", 0.0, 0.75, 0.1872], ["Ge", 0.25, 0.5, 0.1872], ["Ge", 0.5, 0.25, 0.1872], ["Ge", 0.75, 0.0, 0.1872], ["Ge", 0.5, 0.75, 0.1872], ["Ge", 0.75, 0.5, 0.1872], ["Ge", 0.125, 0.125, 0.1404], ["Ge", 0.375, 0.375, 0.1404], ["Ge", 0.125, 0.625, 0.1404], ["Ge", 0.375, 0.875, 0.1404], ["Ge", 0.625, 0.125, 0.1404], ["Ge", 0.875, 0.375, 0.1404], ["Ge", 0.625, 0.625, 0.1404], ["Ge", 0.875, 0.875, 0.1404], ["Ge", 0.0068, 0.9962, 0.0952], ["Ge", 0.2574, 0.2438, 0.0941], ["Ge", 0.9978, 0.5025, 0.0929], ["Ge", 0.2507, 0.7508, 0.0933], ["Ge", 0.5084, 0.9983, 0.0914], ["Ge", 0.7526, 0.2476, 0.0909], ["Ge", 0.5103, 0.4948, 0.0921], ["Ge", 0.752, 0.7461, 0.0923], ["Ge", 0.1298, 0.3736, 0.052], ["Ge", 0.3847, 0.1233, 0.0446], ["Ge", 0.1318, 0.8802, 0.0467], ["Ge", 0.3879, 0.6328, 0.0503], ["Ge", 0.6398, 0.377, 0.0409], ["Ge", 0.8811, 0.1123, 0.0486], ["Ge", 0.6414, 0.8772, 0.0436], ["Ge", 0.8737, 0.6233, 0.0438], ["Ge", 0.027, 0.226, 0.0084], ["Ge", 0.2642, 0.9959, 0.998], ["Ge", 0.9965, 0.7625, 0.0027], ["Ge", 0.2749, 0.487, 0.0114], ["Ge", 0.4969, 0.2619, 0.996], ["Ge", 0.7968, 0.97, 0.9954], ["Ge", 0.4906, 0.7754, 0.0011], ["Ge", 0.7544, 0.5087, 0.989], ["Hf", 0.5706, 0.315, 0.647], ["Hf", 0.5307, 0.0134, 0.6969], ["Hf", 0.6915, 0.0485, 0.8945], ["O", 0.5653, 0.8259, 0.7007], ["Hf", 0.3976, 0.0758, 0.5865], ["O", 0.9243, 0.1923, 0.6849], ["O", 0.4841, 0.5674, 0.7635], ["O", 0.0938, 0.3945, 0.8042], ["O", 0.9243, 0.9653, 0.6717], ["O", 0.2534, 0.5147, 0.9553], ["O", 0.8316, 0.1992, 0.8805], ["O", 0.9923, 0.6512, 0.5192], ["Y", 0.6409, 0.1832, 0.7728], ["Hf", 0.6275, 0.6814, 0.8975], ["Hf", 0.7313, 0.8103, 0.6655], ["Hf", 0.4138, 0.5878, 0.832], ["Hf", 0.9449, 0.6036, 0.8458], ["O", 0.3521, 0.8526, 0.4891], ["O", 0.62, 0.6095, 0.4919], ["O", 0.2885, 0.183, 0.8309], ["Y", 0.2443, 0.5063, 0.6499], ["O", 0.4863, 0.5582, 0.9032], ["Hf", 0.7896, 0.869, 0.7826], ["O", 0.0126, 0.2565, 0.9511], ["Hf", 0.9562, 0.1085, 0.8437], ["O", 0.3809, 0.0562, 0.6688], ["O", 0.4355, 0.6544, 0.5732], ["O", 0.7429, 0.2543, 0.6286], ["Hf", 0.8752, 0.5916, 0.7126], ["O", 0.6431, 0.6601, 0.6489], ["O", 0.8018, 0.0286, 0.7558], ["O", 0.9266, 0.8011, 0.8204], ["O", 0.4996, 0.2654, 0.9369], ["O", 0.245, 0.1576, 0.6047], ["Hf", 0.8883, 0.8461, 0.888], ["Hf", 0.9745, 0.3598, 0.663], ["O", 0.5931, 0.145, 0.8462], ["O", 0.0551, 0.5184, 0.6374], ["O", 0.9369, 0.931, 0.5016], ["O", 0.109, 0.6372, 0.8147], ["O", 0.5214, 0.7706, 0.9445], ["O", 0.1521, 0.3184, 0.6522], ["O", 0.4913, 0.7752, 0.864], ["Hf", 0.9727, 0.0652, 0.7311], ["O", 0.82, 0.7836, 0.7267], ["O", 0.9007, 0.8621, 0.9679], ["O", 0.0319, 0.4993, 0.8936], ["O", 0.8205, 0.9859, 0.8466], ["O", 0.1437, 0.1188, 0.7188], ["Hf", 0.2683, 0.1927, 0.6753], ["O", 0.2591, 0.2696, 0.9125], ["O", 0.6284, 0.8408, 0.7984], ["O", 0.0925, 0.6704, 0.9747], ["O", 0.0251, 0.7332, 0.8909], ["Hf", 0.316, 0.5506, 0.5459], ["Hf", 0.9186, 0.3693, 0.7852], ["O", 0.1868, 0.8212, 0.6549], ["O", 0.7137, 0.8692, 0.9043], ["O", 0.0036, 0.4338, 0.7275], ["O", 0.5127, 0.1868, 0.6079], ["O", 0.0421, 0.8989, 0.7379], ["O", 0.4202, 0.3416, 0.863], ["O", 0.5229, 0.0323, 0.9168], ["O", 0.7513, 0.77, 0.5228], ["O", 0.9926, 0.7986, 0.5923], ["Hf", 0.5352, 0.6363, 0.6998], ["O", 0.8519, 0.0398, 0.5827], ["O", 0.3888, 0.9823, 0.8531], ["O", 0.3254, 0.2289, 0.7418], ["O", 0.4217, 0.4688, 0.5037], ["O", 0.2954, 0.9311, 0.7711], ["Hf", 0.1564, 0.3086, 0.5786], ["Hf", 0.8166, 0.0945, 0.6409], ["O", 0.0629, 0.243, 0.8691], ["O", 0.8872, 0.5602, 0.7821], ["O", 0.7585, 0.0705, 0.9546], ["Hf", 0.0028, 0.6241, 0.5863], ["O", 0.6851, 0.9901, 0.6611], ["O", 0.0897, 0.0299, 0.8041], ["O", 0.8053, 0.6782, 0.8781], ["O", 0.3957, 0.389, 0.9933], ["O", 0.2697, 0.0182, 0.9372], ["O", 0.8957, 0.7005, 0.6583], ["Hf", 0.2425, 0.0929, 0.7761], ["O", 0.0221, 0.0127, 0.8954], ["O", 0.5386, 0.4541, 0.6933], ["O", 0.2066, 0.6496, 0.5907], ["O", 0.826, 0.4143, 0.9521], ["O", 0.1357, 0.1178, 0.9908], ["O", 0.3423, 0.7291, 0.8035], ["O", 0.6268, 0.4351, 0.5988], ["Hf", 0.3235, 0.7658, 0.6187], ["O", 0.5134, 0.0245, 0.7618], ["O", 0.2178, 0.6333, 0.4933], ["Hf", 0.2284, 0.3492, 0.8468], ["O", 0.2698, 0.7636, 0.9047], ["O", 0.9443, 0.1946, 0.7828], ["Hf", 0.029, 0.8124, 0.6797], ["O", 0.7783, 0.3198, 0.5221], ["Hf", 0.1384, 0.5293, 0.7625], ["O", 0.6781, 0.6102, 0.9576], ["O", 0.5355, 0.346, 0.7799], ["Hf", 0.647, 0.4895, 0.7813], ["O", 0.4078, 0.9081, 0.6008], ["Hf", 0.3989, 0.8786, 0.9117], ["Hf", 0.1591, 0.6317, 0.9146], ["O", 0.1069, 0.1076, 0.4841], ["Hf", 0.4532, 0.8763, 0.8051], ["O", 0.5928, 0.1862, 0.7005], ["Hf", 0.1366, 0.1403, 0.9221], ["O", 0.4481, 0.0543, 0.5241], ["O", 0.2385, 0.2596, 0.5239], ["O", 0.6992, 0.5945, 0.7325], ["O", 0.8367, 0.5517, 0.578], ["O", 0.7539, 0.347, 0.7662], ["Hf", 0.4059, 0.392, 0.7375], ["O", 0.3767, 0.8795, 0.9858], ["O", 0.3079, 0.4574, 0.7973], ["O", 0.9698, 0.3163, 0.5963], ["O", 0.7386, 0.817, 0.6004], ["O", 0.2944, 0.4178, 0.589], ["O", 0.8641, 0.4278, 0.8458], ["Y", 0.6487, 0.6441, 0.576], ["Hf", 0.7912, 0.3803, 0.5822], ["Hf", 0.8678, 0.8784, 0.558], ["O", 0.1127, 0.4678, 0.5413], ["O", 0.0586, 0.6655, 0.7242], ["O", 0.8355, 0.4606, 0.6698], ["Hf", 0.9191, 0.3506, 0.9029], ["O", 0.3829, 0.657, 0.6652], ["O", 0.2741, 0.5139, 0.8755], ["O", 0.2636, 0.4951, 0.7192], ["Y", 0.134, 0.8237, 0.7945], ["Hf", 0.4388, 0.1611, 0.8768], ["O", 0.6051, 0.5762, 0.8362], ["O", 0.3846, 0.3255, 0.6695], ["Hf", 0.393, 0.4229, 0.9215]]}, "structure_after_r2scan": {"lattice_angstrom": [[11.361, 0.0, 0.0], [0.0, 11.361, 0.0], [0.0, 0.0, 30.352]], "sites_fractional": [["Ge", 0.996, 0.0058, 0.4596], ["Ge", 0.2078, 0.2117, 0.4708], ["Ge", 0.0808, 0.5308, 0.4889], ["Ge", 0.2654, 0.7472, 0.4568], ["Ge", 0.4424, 0.9713, 0.4764], ["Ge", 0.7024, 0.2098, 0.4854], ["Ge", 0.5148, 0.5062, 0.4614], ["Ge", 0.7209, 0.7125, 0.47], ["Ge", 0.1213, 0.3824, 0.425], ["Ge", 0.3624, 0.1182, 0.4219], ["Ge", 0.115, 0.8655, 0.4186], ["Ge", 0.3892, 0.6238, 0.4128], ["Ge", 0.632, 0.355, 0.4252], ["Ge", 0.8576, 0.1409, 0.4258], ["Ge", 0.6173, 0.8771, 0.4275], ["Ge", 0.8708, 0.6124, 0.4228], ["Ge", 0.9928, 0.2505, 0.3769], ["Ge", 0.2439, 0.9928, 0.3739], ["Ge", 0.9906, 0.7397, 0.3742], ["Ge", 0.25, 0.4981, 0.3743], ["Ge", 0.4966, 0.2471, 0.3764], ["Ge", 0.7489, 0.0022, 0.3777], ["Ge", 0.5086, 0.7587, 0.3726], ["Ge", 0.7445, 0.49, 0.3757], ["Ge", 0.125, 0.125, 0.3275], ["Ge", 0.375, 0.375, 0.3275], ["Ge", 0.125, 0.625, 0.3275], ["Ge", 0.375, 0.875, 0.3275], ["Ge", 0.625, 0.125, 0.3275], ["Ge", 0.875, 0.375, 0.3275], ["Ge", 0.625, 0.625, 0.3275], ["Ge", 0.875, 0.875, 0.3275], ["Ge", 0.0, 0.0, 0.2807], ["Ge", 0.25, 0.25, 0.2807], ["Ge", 0.0, 0.5, 0.2807], ["Ge", 0.25, 0.75, 0.2807], ["Ge", 0.5, 0.0, 0.2807], ["Ge", 0.75, 0.25, 0.2807], ["Ge", 0.5, 0.5, 0.2807], ["Ge", 0.75, 0.75, 0.2807], ["Ge", 0.125, 0.375, 0.2339], ["Ge", 0.375, 0.125, 0.2339], ["Ge", 0.125, 0.875, 0.2339], ["Ge", 0.375, 0.625, 0.2339], ["Ge", 0.625, 0.375, 0.2339], ["Ge", 0.875, 0.125, 0.2339], ["Ge", 0.625, 0.875, 0.2339], ["Ge", 0.875, 0.625, 0.2339], ["Ge", 0.0, 0.25, 0.1872], ["Ge", 0.25, 0.0, 0.1872], ["Ge", 0.0, 0.75, 0.1872], ["Ge", 0.25, 0.5, 0.1872], ["Ge", 0.5, 0.25, 0.1872], ["Ge", 0.75, 0.0, 0.1872], ["Ge", 0.5, 0.75, 0.1872], ["Ge", 0.75, 0.5, 0.1872], ["Ge", 0.125, 0.125, 0.1404], ["Ge", 0.375, 0.375, 0.1404], ["Ge", 0.125, 0.625, 0.1404], ["Ge", 0.375, 0.875, 0.1404], ["Ge", 0.625, 0.125, 0.1404], ["Ge", 0.875, 0.375, 0.1404], ["Ge", 0.625, 0.625, 0.1404], ["Ge", 0.875, 0.875, 0.1404], ["Ge", 0.0054, 0.9979, 0.0954], ["Ge", 0.2542, 0.2466, 0.0941], ["Ge", 0.9957, 0.5037, 0.0935], ["Ge", 0.2486, 0.7531, 0.0938], ["Ge", 0.5067, 1.0, 0.0917], ["Ge", 0.7499, 0.2492, 0.0915], ["Ge", 0.5075, 0.4962, 0.0923], ["Ge", 0.7499, 0.7468, 0.0928], ["Ge", 0.1241, 0.375, 0.0511], ["Ge", 0.3805, 0.1246, 0.045], ["Ge", 0.1298, 0.8826, 0.0462], ["Ge", 0.3833, 0.6336, 0.0501], ["Ge", 0.6363, 0.3781, 0.0407], ["Ge", 0.8774, 0.1138, 0.049], ["Ge", 0.6367, 0.8761, 0.0436], ["Ge", 0.8708, 0.6238, 0.0441], ["Ge", 0.0222, 0.2255, 0.0088], ["Ge", 0.2606, 0.0004, 0.9982], ["Ge", 0.9926, 0.7639, 0.0038], ["Ge", 0.2685, 0.4899, 0.012], ["Ge", 0.4887, 0.2656, 0.998], ["Ge", 0.7927, 0.9711, 0.9962], ["Ge", 0.4837, 0.7766, 0.0017], ["Ge", 0.75, 0.511, 0.9898], ["Hf", 0.5647, 0.3102, 0.6485], ["Hf", 0.5247, 0.0096, 0.6977], ["Hf", 0.6838, 0.0466, 0.8954], ["O", 0.5576, 0.8226, 0.7012], ["Hf", 0.39, 0.0718, 0.5888], ["O", 0.9195, 0.1865, 0.6856], ["O", 0.4757, 0.563, 0.7642], ["O", 0.0859, 0.3922, 0.8047], ["O", 0.9179, 0.9583, 0.673], ["O", 0.2474, 0.5185, 0.956], ["O", 0.8218, 0.1995, 0.8806], ["O", 0.9871, 0.6343, 0.5116], ["Y", 0.635, 0.1795, 0.7736], ["Hf", 0.6195, 0.6794, 0.8983], ["Hf", 0.7259, 0.8088, 0.6665], ["Hf", 0.4054, 0.588, 0.8326], ["Hf", 0.9374, 0.6025, 0.8458], ["O", 0.3486, 0.8478, 0.4893], ["O", 0.6148, 0.6052, 0.4901], ["O", 0.2748, 0.1804, 0.8348], ["Y", 0.2367, 0.5022, 0.651], ["O", 0.4808, 0.5558, 0.9044], ["Hf", 0.7818, 0.8661, 0.7839], ["O", 0.0018, 0.2539, 0.9517], ["Hf", 0.9469, 0.1074, 0.8449], ["O", 0.376, 0.0537, 0.6683], ["O", 0.4348, 0.6469, 0.5737], ["O", 0.7368, 0.2481, 0.6297], ["Hf", 0.8657, 0.588, 0.7124], ["O", 0.6396, 0.6566, 0.6505], ["O", 0.7949, 0.0244, 0.7564], ["O", 0.9185, 0.7971, 0.8215], ["O", 0.4891, 0.2633, 0.939], ["O", 0.2368, 0.1524, 0.6062], ["Hf", 0.8794, 0.8426, 0.889], ["Hf", 0.9676, 0.3539, 0.6636], ["O", 0.5847, 0.1431, 0.8471], ["O", 0.0493, 0.5118, 0.6345], ["O", 0.9258, 0.9261, 0.5005], ["O", 0.1036, 0.6367, 0.8155], ["O", 0.5127, 0.7689, 0.9451], ["O", 0.1456, 0.314, 0.6534], ["O", 0.4823, 0.7734, 0.8647], ["Hf", 0.9666, 0.0596, 0.7324], ["O", 0.808, 0.778, 0.7288], ["O", 0.8946, 0.8621, 0.9691], ["O", 0.0273, 0.497, 0.8931], ["O", 0.8132, 0.9836, 0.8477], ["O", 0.1368, 0.1143, 0.7202], ["Hf", 0.2609, 0.1879, 0.6771], ["O", 0.2443, 0.2801, 0.9149], ["O", 0.6212, 0.8386, 0.7999], ["O", 0.0866, 0.6721, 0.9747], ["O", 0.0162, 0.7307, 0.8917], ["Hf", 0.3178, 0.5415, 0.5469], ["Hf", 0.9114, 0.3662, 0.7853], ["O", 0.1795, 0.8122, 0.6535], ["O", 0.7054, 0.8675, 0.9054], ["O", 0.9965, 0.4267, 0.7271], ["O", 0.5041, 0.1861, 0.6083], ["O", 0.0376, 0.8923, 0.739], ["O", 0.4109, 0.3382, 0.8646], ["O", 0.5168, 0.0313, 0.9182], ["O", 0.747, 0.7613, 0.5233], ["O", 0.9858, 0.7818, 0.5868], ["Hf", 0.5291, 0.6328, 0.7007], ["O", 0.852, 0.0331, 0.5841], ["O", 0.3835, 0.9818, 0.8541], ["O", 0.3164, 0.2258, 0.7437], ["O", 0.4209, 0.46, 0.5035], ["O", 0.2879, 0.9336, 0.7733], ["Hf", 0.1507, 0.3023, 0.5806], ["Hf", 0.8128, 0.0888, 0.6417], ["O", 0.0523, 0.2434, 0.8697], ["O", 0.8916, 0.5579, 0.7815], ["O", 0.7546, 0.0695, 0.9549], ["Hf", 0.0027, 0.6095, 0.5806], ["O", 0.6789, 0.9877, 0.6618], ["O", 0.0778, 0.028, 0.8041], ["O", 0.7969, 0.676, 0.8786], ["O", 0.3893, 0.3927, 0.9943], ["O", 0.2665, 0.0235, 0.9374], ["O", 0.8869, 0.7016, 0.6601], ["Hf", 0.2324, 0.0935, 0.7787], ["O", 0.0179, 0.0137, 0.8958], ["O", 0.5305, 0.4509, 0.6938], ["O", 0.2047, 0.643, 0.5885], ["O", 0.8204, 0.4174, 0.9521], ["O", 0.1309, 0.1186, 0.9908], ["O", 0.3356, 0.7288, 0.8032], ["O", 0.6231, 0.4315, 0.6001], ["Hf", 0.3184, 0.7589, 0.6182], ["O", 0.5078, 0.021, 0.7624], ["O", 0.2209, 0.6228, 0.4929], ["Hf", 0.2185, 0.351, 0.8485], ["O", 0.2596, 0.7666, 0.9037], ["O", 0.935, 0.1917, 0.7836], ["Hf", 0.0245, 0.8053, 0.6813], ["O", 0.7688, 0.3116, 0.5233], ["Hf", 0.1283, 0.5275, 0.7631], ["O", 0.6727, 0.6139, 0.9593], ["O", 0.5267, 0.3404, 0.7804], ["Hf", 0.6362, 0.4839, 0.7828], ["O", 0.4013, 0.9024, 0.6015], ["Hf", 0.391, 0.8778, 0.9125], ["Hf", 0.1518, 0.6318, 0.9145], ["O", 0.1056, 0.0993, 0.4835], ["Hf", 0.4463, 0.8759, 0.8061], ["O", 0.5863, 0.1829, 0.7014], ["Hf", 0.1302, 0.1431, 0.9223], ["O", 0.4387, 0.0499, 0.5255], ["O", 0.2319, 0.2533, 0.5249], ["O", 0.6926, 0.5861, 0.7341], ["O", 0.8344, 0.5437, 0.5761], ["O", 0.7461, 0.3449, 0.767], ["Hf", 0.3967, 0.3886, 0.7386], ["O", 0.3686, 0.8797, 0.9858], ["O", 0.3008, 0.4548, 0.7986], ["O", 0.964, 0.3087, 0.5966], ["O", 0.733, 0.8136, 0.6011], ["O", 0.2899, 0.4115, 0.5902], ["O", 0.8559, 0.4279, 0.8457], ["Y", 0.6467, 0.6373, 0.5783], ["Hf", 0.7851, 0.3734, 0.5829], ["Hf", 0.8609, 0.8725, 0.5583], ["O", 0.1094, 0.4604, 0.5413], ["O", 0.0513, 0.6581, 0.7225], ["O", 0.8301, 0.4575, 0.6685], ["Hf", 0.9109, 0.3502, 0.9029], ["O", 0.3774, 0.6512, 0.6651], ["O", 0.2689, 0.516, 0.876], ["O", 0.2538, 0.4909, 0.7202], ["Y", 0.1275, 0.8244, 0.7974], ["Hf", 0.4321, 0.1591, 0.8781], ["O", 0.5967, 0.5747, 0.8369], ["O", 0.3766, 0.3209, 0.6713], ["Hf", 0.385, 0.4222, 0.9227]]}, "definitions": "The barrier for holes is the channel's valence edge less the insulator's, and that for electrons is the insulator's conduction edge less the channel's. By our own rule, the glass's valence edge passes over one filled level for every 20 anions, which in oxides usually puts it 0.2 to 0.7 eV under the highest, and with nitrogen can put it further. Its conduction edge passes over up to as many empty levels that are spread over fewer than ten atoms.", "run_times": ["r²SCAN and HSE06 on the channel's crystal in our DFT code (8 atoms): 44 s on 16 vCPUs (Intel Xeon).", "melt, quench and vibrations of the glass with PET-MAD, 6 runs (106 atoms): 2,317 to 2,906 s each on 4 vCPUs (AMD EPYC).", "r²SCAN relaxation of the glass in our DFT code, 6 runs (106 atoms): 122 to 735 s each on 16 vCPUs (AMD EPYC, Intel Xeon).", "levels of the glass in our DFT code, once with HSE06 and twice with dielectric-dependent PBE0, 6 runs (106 atoms): 489 to 1,132 s each on 16 vCPUs (AMD EPYC, Intel Xeon).", "melt and quench of the insulator on the channel with PET-MAD, 10 runs (225 atoms): 771 to 1,167 s each on 16 vCPUs (AMD EPYC, Intel Xeon).", "r²SCAN relaxation of the stack in our DFT code, 10 runs (225 atoms): 442 to 1,958 s each on 16 vCPUs (AMD EPYC, Intel Xeon)."]}